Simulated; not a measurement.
{"formula": "La2SnF8", "space_group": "C2/m", "property": "vacancy", "of": {"defect": "La vacancy", "charge": 0}, "method": {"name": "r²SCAN supercell, relaxed in a fixed cell", "program": "dft", "known_error": "In 25 pure metals the vacancy's energy was 0.3 eV from the measured one on average and up to 1.1 eV off, and five vacancies other than O's in compounds with a gap were 0.2 to 1.1 eV too low; no alloy or metallic compound was checked, and of magnetic compounds only two oxides, whose O vacancies were 0.3 and 0.9 eV too high."}, "notes": ["Only the neutral defect was calculated, though in a crystal with a gap a charged one may cost less.", "The values leave out spin–orbit coupling.", "The remaining notes are on the crystal's structure and ground state.", "The gap of a halide in r²SCAN is typically 25 to 35% too narrow, by our tests."], "structure": {"cell": {"a": 14.515, "b": 4.006, "c": 5.841, "beta": 112.19}, "sites": [["La", "4i", 0.3286, 0, 0.3261], ["Sn", "2a", 0, 0, 0], ["F", "4i", 0.0973, 0, 0.4479], ["F", "4i", 0.1754, 0, 0.9542], ["F", "4i", 0.2896, 0, 0.6859], ["F", "4i", 0.4731, 0, 0.2219]], "relaxed_in": "r²SCAN", "starting_structure": "a calculated one from the Alexandria database"}, "values": {"formation_energy_with_its_atom_put_in_its_element_eV": null, "element_as": null, "change_of_net_moment_muB": null}, "ground_state": {"method": "r²SCAN", "program": "dft", "energy_above_hull_meV_per_atom": 64, "magnetic_order": "none"}, "notes_on_the_results": {"notes": ["Its energy isn't settled. Of the 59 atoms over 5.0 Å away, it moves 14 by more than the 0.5 Å that is allowed. The largest such move is F's 1.02 Å, so the supercell may be too small for it, or the crystal unstable. The crystal itself has a lower form, into which the defect lets it relax. With the atom put back, the supercell of 99 atoms relaxes to 3 meV per atom under the crystal, or 0.29 eV in all. There F has moved furthest, by 0.86 Å, and to within 0.1 Å the space group is P1. In a supercell of 99 atoms that repeats every 12.0 Å, the calculation gave 9.79 eV for the vacancy, against double hcp La (space group P6_3/mmc). The vacancy is set against the supercell relaxed without it, which lies 0.29 eV under the undistorted crystal. The cell's net moment changed by 1.00 μB. A lone vacancy's energy in this crystal may be very different, so nothing here counts as a value. A learned potential (PET-OMat) gave DFT its first guess. Eight further starting structures for DFT had a new bond between two of the vacancy's anions, or one anion moved into the empty site. One of the first kind gave the lowest form, though those anions moved apart again. Its lead over the other forms may include the crystal's own gain."]}, "run_times": {"this_property": ["The learned potential PET-OMat, relaxations of a supercell with a vacancy (98 atoms, 1 defect position): 2.9 min on 16 vCPUs (AMD EPYC).", "r²SCAN relaxation in a fixed cell, 21 runs (4 k-points): from 66 s (99 atoms, 12 steps) to 2.7 min (98 atoms, 26 steps) on 16 vCPUs (AMD EPYC), summing to 38 min.", "r²SCAN single point, 25 runs: from 30 s (98 atoms, 4 k-points, spin-polarised) to 2.0 min (98 atoms, 16 k-points, spin-polarised) on 16 vCPUs, summing to 20 min.", "r²SCAN single point, 2 runs (11 atoms): 5 s (36 k-points) and 8 s (144 k-points) on 4 vCPUs (AMD EPYC).", "Together these used 16 vCPU-hours.", "Its runs, timed or not, include those on the perfect crystal, but not any shared ones behind its element's energy."]}}